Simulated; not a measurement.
{"material": "P6₃/mmc VP(10-10) on P-3m1 Ti₂O(10-10)", "family": "joints between two conductors", "design": {"substrate": "Ti2O", "film": "VP", "fit": 1}, "method": "One abrupt interface between two stoichiometric slabs in vacuum, at 0 K, with the film strained to the substrate. Indices are on the axes of each space group's standard setting. Each crystal was relaxed beforehand in r²SCAN+rVV10 in VASP. The learned potential PET-MAD ranked its faces and endings, and with D3 chose the arrangement, and but for magnetic metals and some other magnets set the film's thinning and inner displacements and each slab's far face, which DFT holds as they are. r²SCAN+rVV10 in our DFT code (PAW, 480 eV, dipole correction) relaxed up to 6 Å on each side of the interface, and the same atoms of each slab alone, for up to three pairs of endings. The values are those of the pair with the highest work of separation less the cost of its two cuts, which is the potential's less what the bare slabs gain in DFT.", "check_against_measurements": {"summary": "The works were compared with published values for 30 pairs. The 6 pairs of solid elements, whose values rest on estimated surface energies, were 0.27 J/m² off (root mean square), but the 24 of a metal on a carbide, nitride or boride, mostly measured as liquid drops and then raised by 28% (the median by which the solid metals' calculated surface energies exceed their liquids' measured surface tensions), were 1.3 J/m² too high on average, and their differences hardly beat predicting none (1.15 against 1.26 J/m²). The work functions of 41 faces, nearly all of elements, were 0.31 eV off, and 0.11 eV too low on average. Works between other compounds, and the distance, are unchecked. About a fifth of the library was added after this comparison: most of its magnets, ordered alloys and semimetals, every crystal of over 24 atoms, and those with Pr, Nd or a noble gas.", "properties": {"work of separation": {"bar": "missed, with an error in a change of 1.18 J/m², against a bar of 0.45 and 1.44 for predicting no change", "least_change_taken_as_resolved": "1.45 J/m²"}, "contact potential": {"bar": "missed, with an error in a change of 0.41 eV, against a bar of 0.30 and 0.82 for predicting no change", "least_change_taken_as_resolved": "0.45 eV"}}}, "warnings": ["Nothing tests how far the two crystals would react in time, or whether this interface could be grown. Other faces, endings or oxygen contents can give very different values."], "substrate": {"formula": "Ti2O", "space_group": "P-3m1", "lattice_lengths_A": [2.948, 2.948, 4.814], "face": "(10-10)", "cells_in_the_ending": 1, "outer_planes_before_relaxing": "Ti, Ti at 0.9 Å, O at 1.7 Å, Ti at 2.6 Å", "on_the_relaxed_bare_face": "each element's outermost atom lies at a depth of 0.0 Å for Ti and 1.7 Å for O", "bare_work_function_eV": 3.77}, "film": {"formula": "VP", "space_group": "P6_3/mmc", "lattice_lengths_A": [3.137, 3.137, 6.195], "face": "(10-10)", "cells_in_the_ending": 1, "outer_planes_before_relaxing": "P, V₂ at 0.9 Å, P at 1.8 Å, P at 2.7 Å", "on_the_relaxed_bare_face": "each element's outermost atom lies at a depth of 0.0 Å for P and 1.0 Å for V", "note": "The lattice lengths are the unstrained crystal's, and the bare levels the strained film's.", "bare_work_function_eV": 4.98}, "fit": "3 cells of VP(10-10) on 4 of Ti₂O(10-10), with [0001] along [1-210], in 56.8 Å² and 120 atoms; the film is strained by +2.3% and −4.8% in the plane and +2.6% along its normal", "values": {"work_of_separation_J_per_m2": 4.09, "shortest_distance_across_A": 2.21, "contact_potential_eV": 1.21}, "standard_errors": {}, "definitions": {"work_of_separation_J_per_m2": "The energy to part the interface into two relaxed slabs, with the film still strained.", "shortest_distance_across_A": "The shortest distance between an atom of the substrate and one of the film.", "contact_potential_eV": "The film's work function less the substrate's, on the bare faces that join."}, "search": ["the learned potential PET-MAD, with D3's dispersion, relaxed 32 placings of 2 pairs of endings, and has a work of separation of 4.28 J/m² for this one", "Ti₂O ends, before relaxing and in one cell of its face, in Ti, Ti at 0.9 Å, O at 1.7 Å, Ti at 2.6 Å", "VP ends, before relaxing and in one cell of its face, in P, V₂ at 0.9 Å, P at 1.8 Å, P at 2.7 Å"], "other_endings": [], "bonding": "shortest distance across 2.21 Å (P–Ti, the film's atom first); contacts within 1.17 times their covalent radii and 0.7 Å of both atoms' shortest: P–Ti 21.1 per nm² at 2.21–3.07 Å, V–Ti 15.9 per nm² at 2.53–3.12 Å", "structure": {"cell_A": [[5.896, 0.0, 0.0], [0.0, 9.627, 0.0], [0.0, 0.0, 40.32]], "symbols": "O Ti Ti O Ti Ti O Ti Ti O Ti Ti O Ti Ti O Ti Ti O Ti Ti O Ti Ti O Ti Ti O Ti Ti O Ti Ti O Ti Ti O Ti Ti O Ti Ti O Ti Ti O Ti Ti O Ti Ti O Ti Ti O Ti Ti O Ti Ti P V V P P V V P P V V P P V V P P V V P P V V P P V V P P V V P P V V P P V V P P V V P P V V P P V V P P V V P P V V P", "substrate_atoms": 60, "positions_from_the_learned_potential_A": [[1.48, 9.54, 7.23], [2.95, 3.67, 7.89], [1.48, 1.33, 8.62], [2.95, 0.01, 9.57], [1.47, 3.52, 10.43], [0.0, 1.29, 11.25], [1.47, 0.0, 12.1], [2.95, 3.52, 12.95], [1.47, 1.29, 13.79], [2.96, 9.63, 14.63], [1.48, 3.55, 15.51], [0.02, 1.3, 16.28], [1.41, 0.08, 17.2], [3.04, 3.68, 18.27], [1.35, 1.4, 18.92], [1.48, 4.73, 7.23], [2.95, 8.49, 7.89], [1.48, 6.14, 8.62], [2.95, 4.83, 9.57], [1.47, 8.33, 10.43], [0.0, 6.1, 11.25], [1.47, 4.81, 12.1], [2.95, 8.33, 12.95], [1.48, 6.1, 13.8], [2.97, 4.8, 14.64], [1.46, 8.37, 15.47], [0.08, 6.13, 16.36], [1.52, 4.81, 17.23], [2.8, 8.42, 17.89], [1.28, 5.83, 19.11], [4.42, 9.54, 7.23], [0.0, 3.67, 7.89], [4.43, 1.33, 8.62], [0.0, 0.01, 9.57], [4.42, 3.52, 10.43], [2.95, 1.29, 11.25], [4.42, 0.0, 12.1], [5.9, 3.52, 12.95], [4.42, 1.29, 13.78], [5.87, 9.62, 14.63], [4.42, 3.52, 15.5], [2.91, 1.31, 16.32], [4.39, 9.58, 17.05], [0.04, 3.6, 18.0], [4.46, 1.18, 18.61], [4.42, 4.73, 7.23], [0.0, 8.49, 7.89], [4.43, 6.14, 8.62], [0.0, 4.83, 9.57], [4.42, 8.33, 10.43], [2.95, 6.1, 11.25], [4.42, 4.81, 12.1], [5.9, 8.33, 12.95], [4.43, 6.09, 13.79], [5.89, 4.81, 14.65], [4.42, 8.3, 15.5], [2.91, 6.08, 16.32], [4.44, 4.8, 17.15], [0.0, 8.47, 18.24], [4.46, 6.3, 18.58], [0.72, 5.32, 33.09], [5.22, 3.71, 31.99], [2.11, 3.71, 31.99], [3.67, 5.32, 31.25], [0.72, 3.71, 30.19], [5.12, 5.32, 29.33], [2.21, 5.32, 29.33], [3.67, 6.92, 28.39], [0.72, 5.32, 27.48], [5.14, 3.71, 26.55], [2.19, 3.71, 26.55], [3.67, 5.32, 25.62], [0.71, 3.72, 24.7], [5.15, 5.33, 23.77], [2.18, 5.3, 23.76], [3.67, 6.93, 22.9], [0.71, 5.37, 21.86], [5.13, 3.7, 20.82], [2.09, 3.7, 21.15], [3.44, 5.25, 20.27], [0.72, 8.53, 33.09], [5.22, 6.92, 31.99], [2.11, 6.92, 31.99], [3.67, 8.52, 31.25], [0.72, 6.92, 30.19], [5.12, 8.53, 29.33], [2.21, 8.53, 29.33], [3.67, 0.5, 28.39], [0.72, 8.53, 27.48], [5.14, 6.92, 26.55], [2.19, 6.92, 26.55], [3.67, 8.53, 25.62], [0.73, 6.91, 24.71], [5.15, 8.53, 23.82], [2.19, 8.53, 23.82], [3.67, 0.5, 22.91], [0.7, 8.51, 21.99], [5.15, 6.92, 21.12], [2.3, 7.14, 21.05], [3.95, 8.52, 19.93], [0.72, 2.11, 33.09], [5.22, 0.5, 31.99], [2.11, 0.5, 31.99], [3.67, 2.11, 31.25], [0.72, 0.5, 30.19], [5.12, 2.11, 29.33], [2.21, 2.11, 29.33], [3.67, 3.71, 28.39], [0.72, 2.11, 27.48], [5.14, 0.51, 26.55], [2.19, 0.5, 26.55], [3.67, 2.11, 25.62], [0.73, 0.51, 24.71], [5.14, 2.1, 23.79], [2.18, 2.13, 23.76], [3.7, 3.71, 22.83], [0.7, 2.04, 21.89], [5.15, 0.5, 21.13], [2.27, 0.31, 21.07], [3.42, 2.16, 20.3]], "relaxed_positions_A": [[1.48, 9.54, 7.23], [2.95, 3.67, 7.89], [1.48, 1.33, 8.62], [2.95, 0.01, 9.57], [1.47, 3.52, 10.43], [0.0, 1.29, 11.25], [1.47, 0.0, 12.1], [2.95, 3.52, 12.95], [1.47, 1.31, 13.79], [2.95, 9.64, 14.63], [1.49, 3.54, 15.53], [0.01, 1.31, 16.31], [1.42, 0.07, 17.2], [3.06, 3.68, 18.25], [1.38, 1.42, 18.95], [1.48, 4.73, 7.23], [2.95, 8.49, 7.89], [1.48, 6.14, 8.62], [2.95, 4.83, 9.57], [1.47, 8.33, 10.43], [0.0, 6.1, 11.25], [1.47, 4.81, 12.1], [2.95, 8.33, 12.95], [1.48, 6.12, 13.8], [2.96, 4.81, 14.65], [1.45, 8.37, 15.48], [0.08, 6.13, 16.36], [1.51, 4.8, 17.24], [2.82, 8.42, 17.92], [1.29, 5.8, 19.15], [4.42, 9.54, 7.23], [0.0, 3.67, 7.89], [4.43, 1.33, 8.62], [0.0, 0.01, 9.57], [4.42, 3.52, 10.43], [2.95, 1.29, 11.25], [4.42, 0.0, 12.1], [5.9, 3.52, 12.95], [4.41, 1.31, 13.79], [5.87, 9.63, 14.64], [4.43, 3.52, 15.51], [2.92, 1.31, 16.33], [4.4, 9.59, 17.06], [0.01, 3.61, 18.01], [4.45, 1.15, 18.65], [4.42, 4.73, 7.23], [0.0, 8.49, 7.89], [4.43, 6.14, 8.62], [0.0, 4.83, 9.57], [4.42, 8.33, 10.43], [2.95, 6.1, 11.25], [4.42, 4.81, 12.1], [5.9, 8.33, 12.95], [4.43, 6.11, 13.8], [5.9, 4.82, 14.65], [4.42, 8.29, 15.52], [2.9, 6.09, 16.33], [4.43, 4.82, 17.14], [0.02, 8.48, 18.26], [4.45, 6.33, 18.59], [0.76, 5.31, 33.15], [5.27, 3.7, 32.05], [2.16, 3.7, 32.06], [3.71, 5.31, 31.31], [0.77, 3.7, 30.25], [5.17, 5.31, 29.39], [2.26, 5.31, 29.39], [3.71, 6.91, 28.46], [0.76, 5.31, 27.54], [5.19, 3.71, 26.61], [2.24, 3.71, 26.61], [3.71, 5.31, 25.68], [0.76, 3.7, 24.75], [5.19, 5.32, 23.83], [2.23, 5.28, 23.79], [3.72, 6.92, 22.93], [0.74, 5.37, 21.89], [5.19, 3.7, 20.79], [2.14, 3.72, 21.21], [3.48, 5.23, 20.27], [0.76, 8.52, 33.15], [5.27, 6.91, 32.05], [2.16, 6.91, 32.06], [3.71, 8.52, 31.31], [0.77, 6.91, 30.25], [5.17, 8.52, 29.39], [2.26, 8.52, 29.39], [3.71, 0.49, 28.46], [0.76, 8.52, 27.54], [5.19, 6.91, 26.61], [2.24, 6.91, 26.61], [3.71, 8.52, 25.68], [0.78, 6.91, 24.76], [5.2, 8.52, 23.85], [2.24, 8.52, 23.85], [3.73, 0.49, 22.92], [0.75, 8.51, 21.99], [5.2, 6.9, 21.13], [2.32, 7.1, 21.06], [3.98, 8.51, 19.96], [0.76, 2.1, 33.15], [5.27, 0.49, 32.05], [2.16, 0.49, 32.06], [3.71, 2.1, 31.31], [0.77, 0.49, 30.25], [5.17, 2.1, 29.39], [2.26, 2.1, 29.39], [3.71, 3.7, 28.46], [0.76, 2.1, 27.54], [5.19, 0.5, 26.61], [2.24, 0.5, 26.61], [3.71, 2.1, 25.68], [0.78, 0.5, 24.76], [5.19, 2.09, 23.83], [2.23, 2.12, 23.79], [3.75, 3.71, 22.87], [0.74, 2.05, 21.89], [5.22, 0.5, 21.11], [2.31, 0.31, 21.07], [3.44, 2.17, 20.32]], "largest_force_eV_per_A": 0.056}, "run_times": ["structure search with the learned potential PET-MAD and D3 (120 atoms): 388 s on 16 vCPUs (AMD EPYC).", "r²SCAN+rVV10 relaxation of a slab in our DFT code, 3 runs (60 to 120 atoms): 78 to 326 s each on 16 vCPUs (AMD EPYC).", "r²SCAN+rVV10 single point of a slab in our DFT code, 3 runs (60 to 120 atoms): 41 to 526 s each on 16 vCPUs (AMD EPYC, Intel Xeon)."]}